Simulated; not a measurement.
{"formula": "Na2CeCoF8", "space_group": "P2/m", "property": "refractive index and optical absorption", "method": {"name": "r²SCAN+U by independent particles, moved to HSE06's gap, without excitons, local fields, phonons or spin–orbit coupling", "program": "dft", "known_error": "We have no test on magnets, and in our tests on 54 other crystals with direct gaps over 1.2 eV, it missed the refractive index measured below the gap by 3% on average."}, "notes": ["The onsets share the error of HSE06's gap. In our tests on 44 magnetic insulators of 3d metals, HSE06 missed the measured gap, mostly an edge of absorption, by 0.7 eV on average, and was usually too wide.", "The remaining notes are on the crystal's structure and ground state.", "In our tests on five chlorides and bromides, the gap in r²SCAN with a U was up to 1.5 eV too narrow. We have tested no fluoride, whose gap may be several eV too narrow.", "r²SCAN+U can choose the wrong magnetic order, or give one to a crystal that really has none."], "caution": "Some of these results are doubtful; see the notes after them.", "values": {"refractive_index_at_long_wavelengths": 1.61, "electronic_permittivity": 2.6, "refractive_index_at_589_nm": 1.75, "refractive_index_at_589_nm_by_polarisation": {"at 42° from a": 1.58, "at 45° from c": 1.62, "along b": 2.01}, "birefringence_at_long_wavelengths": 0.137, "birefringence_at_589_nm": 0.423, "abbe_number": null, "onset_of_direct_absorption_at_1_per_μm_eV": 2.03, "onset_above_band_gap_eV": 0.22, "onset_of_direct_absorption_at_10_per_μm_eV": 3.92, "direct_absorption_at_589_nm_per_μm": 1.6, "efficiency_of_an_ideal_solar_cell_0.5_μm_thick_by_direct_absorption_percent": 14.5}, "structure": {"cell": {"a": 3.86, "b": 7.381, "c": 5.412, "beta": 93}, "sites": [["Na", "2i", 0, 0.2784, 0], ["Ce", "1g", 0.5, 0, 0.5], ["Co", "1h", 0.5, 0.5, 0.5], ["F", "2m", 0.0049, 0, 0.261], ["F", "2n", 0.0723, 0.5, 0.2788], ["F", "4o", 0.4682, 0.2453, 0.7322]], "relaxed_in": "r²SCAN+U (U = 1 eV on Ce and 2.3 eV on Co)", "starting_structure": "a calculated one from the Alexandria database"}, "ground_state": {"method": "r²SCAN+U", "program": "dft", "energy_above_hull_meV_per_atom": 80, "magnetic_order": "antiferromagnetic"}, "notes_on_the_results": {"notes": ["Every transition is moved up by 1.03 eV, which makes the least direct gap 1.82 eV, as in HSE06. That is also its band gap, to within 0.02 eV.", "The transition across r²SCAN+U's least direct gap is forbidden or nearly so: its Kane energy 2|p|²/m is under 0.01 eV. No transition at that point up to 3.0 eV higher has a mean Kane energy of 1 eV.", "Some polarisation reaches 1 per μm at 2.01 eV, and each has done so by 3.20 eV. But they don't all reach it at once until 3.61 eV.", "Up to 9 eV, the mean ε₂, smoothed by 0.1 eV, has 6 peaks, of which the lowest in energy and the most prominent are 0.28 at 2.2 eV, 0.51 at 2.7 eV, 1.2 at 5.3 eV and 1.2 at 7.2 eV.", "Light of 589 nm lies above the direct gap, so the index there is the real part of a complex one, which we haven't tested and which can change fast with the wavelength. The mean index rises by 0.0681 from 656 to 486 nm, for an Abbe number of 11.0, which doesn't count, since the crystal absorbs at or near those wavelengths.", "Sunlight (AM1.5G) offers 19.3 mA/cm² above the band gap of 1.81 eV, of which a film 500 nm thick on a mirror, with no reflection at its front, absorbs 10.5. With only the radiative loss of a perfect absorber with that gap, a film's efficiency would be 14.5%. That is as uncertain as the absorption near the edge.", "The shift exceeds the gap that it corrects, so the strength of the absorption near the edge is uncertain. Where that absorption is strong, the index is uncertain too, even at long wavelengths. In a magnet one shift for all transitions is crude, and those within an ion's own shell, which colour many such crystals, are missing. r²SCAN+U misplaces the f levels of Ce, so the transitions from or to them are unreliable."]}, "run_times": {"this_property": ["HSE06 single point with band energies (24 atoms, 24 k-points, bands at 5 k-points, spin-polarised): 6.7 min on 16 vCPUs (Intel Xeon).", "r²SCAN+U single point with independent-particle optics, 2 runs (24 atoms, 128 k-points, spin-polarised): 75 s (1 k-point for the optics, 65 empty bands) and 25 min (103 empty bands, k·p interpolation between the k-points) on 16 vCPUs (Intel Xeon).", "Together these used 8.8 vCPU-hours."]}}